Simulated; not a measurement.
{"formula": "SiTe", "space_group": "Cmc2_1", "property": "band gap", "method": {"name": "HSE06, without phonons or spin–orbit coupling, but for the values that name the coupling", "program": "dft"}, "notes": ["HSE06's band edges were sought on its k-mesh, at points where the ground state's bands lie at or near their edges, and where its own levels pointed to a narrower gap. So a place that symmetry doesn't fix is usually taken from those bands, and is only rough.", "The change that spin–orbit coupling makes to the gap is from HSE06 made self-consistent with it.", "In our tests on 16 gaps under 4 eV, HSE06 with the coupling was 0.2 eV narrower than measured on average, and it can be 1 eV narrower in an ionic crystal.", "Coordinates of k are in the reciprocal axes of the conventional cell."], "structure": {"cell": {"a": 3.839, "b": 14.692, "c": 4.066}, "sites": [["Si", "4a", 0, 0.0414, 0], ["Te", "4a", 0, 0.3496, 0.3936]], "relaxed_in": "r²SCAN+rVV10", "starting_structure": "a calculated one from the Alexandria database"}, "values": {"band_gap_eV": 0.99, "gap_type": "indirect", "valence_top_at": "near k = (0.13, 1, 0.07)", "conduction_bottom_at": "zone-boundary point k = (0.5, 0.5, 0)", "least_direct_gap_eV": 1.08, "least_direct_gap_at": "zone-boundary point k = (0.5, 0.5, 0)", "band_gap_with_spin_orbit_eV": 0.92, "least_direct_gap_with_spin_orbit_eV": 1.08}, "measured": ["Measured on SiTe (amorphous): optical gap 1.24 eV (mobility edge to mobility edge transition, pump-probe reflectivity)."], "ground_state": {"method": "r²SCAN+rVV10", "program": "dft", "energy_above_hull_meV_per_atom": 58, "band_gap_eV": 0.66, "band_gap_with_spin_orbit_eV": 0.6, "magnetic_order": "none"}, "notes_on_the_results": {"on_the_method": {"known_error": "In our tests on 27 semiconductors to which it gave under 1 eV, HSE06 missed the measured gap by 0.2 eV on average."}}, "run_times": {"this_property": ["HSE06 single point with band energies, 2 runs (4 atoms): 36 s (36 k-points, bands at 3 k-points) and 59 s (189 k-points, bands at 7 k-points) on 16 vCPUs.", "HSE06+SOC single point with band energies (4 atoms, 36 k-points, bands at 3 k-points): 41 s on 16 vCPUs (AMD EPYC).", "Together these used 36 vCPU-minutes."]}}